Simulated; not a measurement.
{"series": "Ions by the loss of Cl from SnCl₄₋ₙ(OH)ₙ, in the gas", "what_changes": "the number of Cl ligands that OH replaces, n", "about": "These values are gathered from the members' own records, and the series may have further members that aren't given here. A pair of members is compared in the methods that have both. The methods disagree on it if two put it in opposite orders, each by more than any stated margin, and it's otherwise too close to tell if one is within that margin. Signs are counted likewise. A percentage is null where the mean size is within the margin. Agreement between methods doesn't show that they're right.", "quantities": [{"quantity": "the threshold at 0 K of dissociative attachment, with the electron on what is lost, in eV", "methods_and_checks": ["A threshold is the least energy that an electron has to bring for the parts at rest, with no barrier or resonance calculated, and a negative one means that the step gives out energy. Single points in PySCF, in a triple-zeta basis with diffuse functions (quadruple zeta for CCSD(T)), on ωB97X-D3(BJ) structures, with a shared spin–orbit shift and, unless the value is vertical, zero-point energy. A member may never have been made. Each ion has the lowest form that any start reached. Other isomers weren't searched for, and may lie lower. Thresholds of attachment aren't checked against measurements."], "members": [{"member": "e⁻ + SnCl4 → SnCl3 + Cl⁻", "ωB97M-V": -0.03, "PBE0-D3(BJ)": -0.04, "r²SCAN-D4": -0.11, "B2GP-PLYP-D3(BJ)": -0.02, "CCSD(T)": 0.07}, {"member": "e⁻ + SnCl3(OH) → SnCl2(OH) + Cl⁻", "ωB97M-V": 0.02, "PBE0-D3(BJ)": 0.01, "r²SCAN-D4": -0.07, "B2GP-PLYP-D3(BJ)": 0.03, "CCSD(T)": 0.12}, {"member": "e⁻ + SnCl2(OH)2 → SnCl(OH)2 + Cl⁻", "ωB97M-V": 0.08, "PBE0-D3(BJ)": 0.07, "r²SCAN-D4": -0.01, "B2GP-PLYP-D3(BJ)": 0.09, "CCSD(T)": 0.19}, {"member": "e⁻ + SnCl(OH)3 → Sn(OH)3 + Cl⁻", "ωB97M-V": 0.15, "PBE0-D3(BJ)": 0.15, "r²SCAN-D4": 0.07, "B2GP-PLYP-D3(BJ)": 0.17, "CCSD(T)": 0.27}], "agreement": {"margin": 0.05, "all methods": {"on_each_member's_sign": {"agree": 1, "disagree": 2, "too_close_to_tell": 1}, "on_each_pair's_order": {"agree": 5, "disagree": 0, "too_close_to_tell": 1}}, "PBE0-D3(BJ) against ωB97M-V": {"on_each_member's_sign": {"agree": 2, "disagree": 0, "too_close_to_tell": 2}, "on_each_pair's_order": {"agree": 5, "disagree": 0, "too_close_to_tell": 1}, "mean_difference": -0.0075, "mean_absolute_difference_as_percent_of_the_mean_size": 10.7, "mean_absolute_difference_in_changes_between_members_as_percent_of_their_mean_size": 5.0}, "r²SCAN-D4 against ωB97M-V": {"on_each_member's_sign": {"agree": 1, "disagree": 0, "too_close_to_tell": 3}, "on_each_pair's_order": {"agree": 5, "disagree": 0, "too_close_to_tell": 1}, "mean_difference": -0.085, "mean_absolute_difference_as_percent_of_the_mean_size": 121.4, "mean_absolute_difference_in_changes_between_members_as_percent_of_their_mean_size": 6.7}, "B2GP-PLYP-D3(BJ) against ωB97M-V": {"on_each_member's_sign": {"agree": 2, "disagree": 0, "too_close_to_tell": 2}, "on_each_pair's_order": {"agree": 5, "disagree": 0, "too_close_to_tell": 1}, "mean_difference": 0.0125, "mean_absolute_difference_as_percent_of_the_mean_size": 17.9, "mean_absolute_difference_in_changes_between_members_as_percent_of_their_mean_size": 5.0}, "CCSD(T) against ωB97M-V": {"on_each_member's_sign": {"agree": 2, "disagree": 0, "too_close_to_tell": 2}, "on_each_pair's_order": {"agree": 5, "disagree": 0, "too_close_to_tell": 1}, "mean_difference": 0.108, "mean_absolute_difference_as_percent_of_the_mean_size": 153.6, "mean_absolute_difference_in_changes_between_members_as_percent_of_their_mean_size": 11.7}}}, {"quantity": "the threshold at 0 K of dissociative ionisation, in eV", "methods_and_checks": ["A threshold is the least energy that an electron has to bring for the parts at rest, with no barrier or resonance calculated, and a negative one means that the step gives out energy. Single points in PySCF, in a triple-zeta basis with diffuse functions (quadruple zeta for CCSD(T)), on ωB97X-D3(BJ) structures, with a shared spin–orbit shift and, unless the value is vertical, zero-point energy. A member may never have been made. Each ion has the lowest form that any start reached. Other isomers weren't searched for, and may lie lower. The check that follows covers only the members that are marked as within it. On 16 measured thresholds of dissociative ionisation (of halomethanes, three hydrides and three carbonyls), ωB97M-V is off by a mean of 0.25 eV (2.1%), which passes the limit of 3% that was set beforehand, as do its trends."], "members": [{"member": "e⁻ + SnCl4 → SnCl3⁺ + Cl + 2 e⁻", "ωB97M-V": 12.23, "PBE0-D3(BJ)": 12.17, "r²SCAN-D4": 12.24, "B2GP-PLYP-D3(BJ)": 12.17, "CCSD(T)": 12.23}, {"member": "e⁻ + SnCl3(OH) → SnCl2(OH)⁺ + Cl + 2 e⁻", "ωB97M-V": 12.09, "PBE0-D3(BJ)": 12.03, "r²SCAN-D4": 12.09, "B2GP-PLYP-D3(BJ)": 12.02, "CCSD(T)": 12.1}, {"member": "e⁻ + SnCl2(OH)2 → SnCl(OH)2⁺ + Cl + 2 e⁻", "ωB97M-V": 11.95, "PBE0-D3(BJ)": 11.89, "r²SCAN-D4": 11.95, "B2GP-PLYP-D3(BJ)": 11.88, "CCSD(T)": 11.96}, {"member": "e⁻ + SnCl(OH)3 → Sn(OH)3⁺ + Cl + 2 e⁻", "ωB97M-V": 11.8, "PBE0-D3(BJ)": 11.74, "r²SCAN-D4": 11.79, "B2GP-PLYP-D3(BJ)": 11.73, "CCSD(T)": 11.81}], "agreement": {"margin": 0.05, "all methods": {"on_each_member's_sign": {"agree": 4, "disagree": 0}, "on_each_pair's_order": {"agree": 6, "disagree": 0}}, "PBE0-D3(BJ) against ωB97M-V": {"on_each_member's_sign": {"agree": 4, "disagree": 0}, "on_each_pair's_order": {"agree": 6, "disagree": 0}, "mean_difference": -0.06, "mean_absolute_difference_as_percent_of_the_mean_size": 0.5, "mean_absolute_difference_in_changes_between_members_as_percent_of_their_mean_size": 0.0}, "r²SCAN-D4 against ωB97M-V": {"on_each_member's_sign": {"agree": 4, "disagree": 0}, "on_each_pair's_order": {"agree": 6, "disagree": 0}, "mean_difference": 0.0, "mean_absolute_difference_as_percent_of_the_mean_size": 0.0, "mean_absolute_difference_in_changes_between_members_as_percent_of_their_mean_size": 4.2}, "B2GP-PLYP-D3(BJ) against ωB97M-V": {"on_each_member's_sign": {"agree": 4, "disagree": 0}, "on_each_pair's_order": {"agree": 6, "disagree": 0}, "mean_difference": -0.0675, "mean_absolute_difference_as_percent_of_the_mean_size": 0.6, "mean_absolute_difference_in_changes_between_members_as_percent_of_their_mean_size": 2.1}, "CCSD(T) against ωB97M-V": {"on_each_member's_sign": {"agree": 4, "disagree": 0}, "on_each_pair's_order": {"agree": 6, "disagree": 0}, "mean_difference": 0.0075, "mean_absolute_difference_as_percent_of_the_mean_size": 0.1, "mean_absolute_difference_in_changes_between_members_as_percent_of_their_mean_size": 2.1}}}, {"quantity": "the threshold at 0 K of dissociative attachment, with the electron on what remains, in eV", "methods_and_checks": ["A threshold is the least energy that an electron has to bring for the parts at rest, with no barrier or resonance calculated, and a negative one means that the step gives out energy. Single points in PySCF, in a triple-zeta basis with diffuse functions (quadruple zeta for CCSD(T)), on ωB97X-D3(BJ) structures, with a shared spin–orbit shift and, unless the value is vertical, zero-point energy. A member may never have been made. Each ion has the lowest form that any start reached. Other isomers weren't searched for, and may lie lower. Thresholds of attachment aren't checked against measurements."], "members": [{"member": "e⁻ + SnCl4 → SnCl3⁻ + Cl", "ωB97M-V": -0.53, "PBE0-D3(BJ)": -0.51, "r²SCAN-D4": -0.51, "B2GP-PLYP-D3(BJ)": -0.64, "CCSD(T)": -0.54}, {"member": "e⁻ + SnCl3(OH) → SnCl2(OH)⁻ + Cl", "ωB97M-V": -0.22, "PBE0-D3(BJ)": -0.17, "r²SCAN-D4": -0.17, "B2GP-PLYP-D3(BJ)": -0.31, "CCSD(T)": -0.22}, {"member": "e⁻ + SnCl2(OH)2 → SnCl(OH)2⁻ + Cl", "ωB97M-V": 0.21, "PBE0-D3(BJ)": 0.27, "r²SCAN-D4": 0.28, "B2GP-PLYP-D3(BJ)": 0.13, "CCSD(T)": 0.21}, {"member": "e⁻ + SnCl(OH)3 → Sn(OH)3⁻ + Cl", "ωB97M-V": 0.73, "PBE0-D3(BJ)": 0.8, "r²SCAN-D4": 0.8, "B2GP-PLYP-D3(BJ)": 0.66, "CCSD(T)": 0.74}], "agreement": {"margin": 0.05, "all methods": {"on_each_member's_sign": {"agree": 4, "disagree": 0}, "on_each_pair's_order": {"agree": 6, "disagree": 0}}, "PBE0-D3(BJ) against ωB97M-V": {"on_each_member's_sign": {"agree": 4, "disagree": 0}, "on_each_pair's_order": {"agree": 6, "disagree": 0}, "mean_difference": 0.05, "mean_absolute_difference_as_percent_of_the_mean_size": 11.8, "mean_absolute_difference_in_changes_between_members_as_percent_of_their_mean_size": 3.8}, "r²SCAN-D4 against ωB97M-V": {"on_each_member's_sign": {"agree": 4, "disagree": 0}, "on_each_pair's_order": {"agree": 6, "disagree": 0}, "mean_difference": 0.0525, "mean_absolute_difference_as_percent_of_the_mean_size": 12.4, "mean_absolute_difference_in_changes_between_members_as_percent_of_their_mean_size": 4.0}, "B2GP-PLYP-D3(BJ) against ωB97M-V": {"on_each_member's_sign": {"agree": 4, "disagree": 0}, "on_each_pair's_order": {"agree": 6, "disagree": 0}, "mean_difference": -0.0875, "mean_absolute_difference_as_percent_of_the_mean_size": 20.7, "mean_absolute_difference_in_changes_between_members_as_percent_of_their_mean_size": 3.1}, "CCSD(T) against ωB97M-V": {"on_each_member's_sign": {"agree": 4, "disagree": 0}, "on_each_pair's_order": {"agree": 6, "disagree": 0}, "mean_difference": 0.0, "mean_absolute_difference_as_percent_of_the_mean_size": 1.2, "mean_absolute_difference_in_changes_between_members_as_percent_of_their_mean_size": 1.4}}}]}